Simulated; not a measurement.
{"formula": "Tl2SiS3", "space_group": "C2/m", "property": "orbital make-up of the electronic states", "method": {"name": "r²SCAN+rVV10, with Löwdin's projections of the states", "program": "our DFT code", "known_error": "In our tests on 61 crystals, our DFT code and VASP agreed within 0.05 eV on a centre and 1 point on a share nine times in ten, but another choice of orbitals often changes a share by 10 to 60% of itself, and typically moves a centre by 0.1 eV, or by 0.3 for an early metal's d and 0.7 for a metal's p."}, "notes": ["Our DFT code projects the states on free atoms' orbitals, made orthogonal by Löwdin's method, and our own script averages over energy, so counts and shares are approximate.", "A shell's centre is the mean energy of the middle 80% of its filled states, over all its element's atoms, and its marks are the means around their 10% and 90% points. Its count includes its share of the bonds, so a formally empty shell has one too.", "Energies are from the valence-band top, and states are counted down to −17 eV. A shell may have gaps between its marks, so its centre is a mean and needn't be a level. Weight in a distant band can pull a mark far out, and the centre too.", "The shares of the highest filled and the lowest empty state are means over any states that are degenerate with them. Those within 0.3 eV can differ, since a flatter band nearby can outweigh that state.", "The rest of the states lies in shells that aren't named, such as most elements' outer s, or in no orbital, as between the atoms.", "These states are calculated without spin–orbit coupling, which would split Tl 6p.", "The remaining notes are on the crystal's structure and ground state.", "The gap in r²SCAN+rVV10 is typically 20 to 30% too narrow, by our tests.", "With spin–orbit coupling a gap in r²SCAN+rVV10 is usually too narrow, so it needn't be nearer the real one than the gap without."], "caution": "The crystal's structure or ground state is in some doubt; see the notes after the results.", "values": {"filled_shells": {"Tl 6s": {"electrons_per_atom": 1.9, "centre_eV": -4.02, "lower_mark_eV": -5.8, "upper_mark_eV": -0.7}, "Tl 6p": {"electrons_per_atom": 0.9, "centre_eV": null, "lower_mark_eV": null, "upper_mark_eV": -0.8}, "Si 3p": {"electrons_per_atom": 2.2, "centre_eV": null, "lower_mark_eV": null, "upper_mark_eV": -2.8}, "S 3p": {"electrons_per_atom": 4.6, "centre_eV": -2.48, "lower_mark_eV": -5.9, "upper_mark_eV": -0.6}}, "shares_within_0.3_eV_of_the_valence_band_top_percent": {"S 3p": 68, "Tl 6s": 24, "Tl 6p": 5, "Si 3p": 1, "the rest": 2}, "shares_within_0.3_eV_of_the_conduction_band_bottom_percent": {"Tl 6p": 57, "S 3p": 12, "Si 3p": 8, "Tl 6s": 2, "the rest": 20}, "shares_of_the_highest_filled_state_percent": {"S 3p": 62, "Tl 6s": 31, "Tl 6p": 4, "Si 3p": 1, "the rest": 2}, "shares_of_the_lowest_empty_state_percent": {"Tl 6p": 62, "Si 3p": 13, "S 3p": 5, "the rest": 20}}, "structure": {"cell": {"a": 12.248, "b": 6.602, "c": 9.065, "beta": 121.58}, "sites": [["Tl", "4i", 0.1075, 0, 0.3925], ["Tl", "4i", 0.2999, 0, 0.1755], ["Si", "4i", 0.3891, 0, 0.8236], ["S", "4g", 0, 0.2553, 0], ["S", "4i", 0.201, 0, 0.7711], ["S", "4i", 0.4031, 0, 0.6039]], "relaxed_in": "r²SCAN+rVV10", "starting_structure": "a calculated one from the Open Quantum Materials Database"}, "ground_state": {"method": "r²SCAN+rVV10", "program": "our DFT code", "energy_above_hull_meV_per_atom": 5, "magnetic_order": "none"}, "notes_on_the_results": {"notes": ["Part of Tl 6p lies far down, among the s bands, which pull its lower mark down to −13.0 eV, and can pull its centre too, which comes out at −3.97 eV, so neither is given as a value.", "Part of Si 3p lies far down, among the s bands, which pull its lower mark down to −13.0 eV, and can pull its centre too, which comes out at −6.94 eV, so neither is given as a value.", "The remaining notes are on the crystal's structure and ground state.", "The crystal lies 5 meV per atom above another structure of this formula, one from the Materials Project in space group P-1."]}, "run_times": {"this_property": ["Our DFT code, r²SCAN+rVV10 single point with density of states (12 atoms, 5×5×5 k-mesh, 10×10×10 k-mesh for the density of states): 77 s on 16 vCPUs (Intel Xeon)."]}}